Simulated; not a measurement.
{"formula": "Ag5AuF4", "space_group": "Cm", "property": "Mössbauer parameters", "of": {"nucleus": "197Au"}, "method": {"name": "r²SCAN", "program": "dft", "known_error": "Those of linear gold(I) were 11 to 38% too small, and those of square-planar gold(III) up to 1.9 mm/s off, most of all where the measured one is near zero."}, "notes": ["Spin–orbit coupling is left out, which can move the gradients at and beside Au. In our tests it moved some heavy elements' by next to nothing, and Bi's in Bi₂Se₃ by over half.", "The remaining notes are on the crystal's structure and ground state.", "r²SCAN puts Cu's and Ag's filled d levels too high, so such a compound's gap is typically 1 to 2 eV too narrow, and can close."], "values": {"sites": {"Au": {"isomer_shift_mm_per_s": null, "quadrupole_splitting_mm_per_s": 2.09, "Vzz_1e21_V_per_m2": 19.2, "asymmetry": 0.37, "Vzz_axis": "at 86° to its shortest bond (to F)"}}}, "structure": {"cell": {"a": 6.188, "b": 10.458, "c": 5.45, "beta": 113.61}, "sites": [["Ag", "2a", 0, 0, 0], ["Ag", "4b", 0.0274, 0.1349, 0.4536], ["Ag", "4b", 0.1131, 0.3658, 0.9967], ["Au", "2a", 0.6495, 0, 0.4417], ["F", "4b", 0.2151, 0.1606, 0.9241], ["F", "4b", 0.4183, 0.1554, 0.5295]], "relaxed_in": "r²SCAN", "starting_structure": "a calculated one from the Alexandria database"}, "ground_state": {"method": "r²SCAN", "program": "dft", "energy_above_hull_meV_per_atom": 36, "magnetic_order": "none"}, "notes_on_the_results": {"notes": ["The parameters are for atoms at rest. Velocities are for the γ ray of 77.3 keV. The splitting has the sign of eQVzz, for the ground level's tabulated quadrupole moment Q of +547 mb (Stone, IAEA, INDC(NDS)-0833, 2021).", "At Au the isomer shift comes out as −1.40 mm/s.", "By Löwdin's projections in the DFT code, Au's d orbitals hold 9.78 electrons, and dxy + dx²−y² − (dxz + dyz)/2 − dz² is −0.02, with z along the axis of Vzz. These counts move charge from anions to cations, so they compare only between sites with like neighbours, and to about 0.03 electron. A positive imbalance makes Vzz more positive, but uneven p orbitals, which aren't counted, often outweigh it.", "The isomer shift is against a source in Pt, from the density at the nucleus by a straight line that is fitted to the measured shifts of 12 sites. It misses those by nearly a fifth of their range, so the shift isn't given as a value."]}, "run_times": {"this_property": ["r²SCAN single point with electric field gradients (10 atoms, 252 k-points): 22 s on 4 vCPUs (Intel Xeon).", "r²SCAN single point (10 atoms, 252 k-points): 37 s on 4 vCPUs (AMD EPYC).", "Together these used 3.9 vCPU-minutes."]}}